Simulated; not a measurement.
{"formula": "Tl2PuSe3", "space_group": "P2_1/m", "property": "Bader charges", "method": {"name": "r²SCAN+rVV10, with Bader's analysis of the density", "program": "our DFT code", "known_error": "In our tests on over 100 crystals, our DFT code's and VASP's mean charges of an element differed by 0.01 e in the median, and by about 0.3 e at most, in perchlorates, where our DFT code's match a calculation with all the electrons."}, "notes": ["Sites are numbered by element in the order of the structure's list, and are given only where an element's atoms differ by 0.05 e or more.", "A Bader charge is not an oxidation state: in a salt it's usually smaller, and in an alloy it also counts how the atoms share the space.", "Our own script averages the atoms' charges, and gives any maximum of the density on a bond between two like atoms of a non-metal or metalloid to those atoms.", "The values leave out spin–orbit coupling.", "The remaining notes are on the crystal's structure and ground state.", "A partly filled 5f shell has several states in r²SCAN, and a calculation can end in one that is up to 0.1 eV per atom above the lowest, with another gap and another ranking of the magnetic orders.", "r²SCAN puts the filled 5f levels of plutonium too high and the empty ones too low, so the real gap may be much wider than r²SCAN's.", "r²SCAN+rVV10 can choose the wrong magnetic order, or give one to a crystal that really has none."], "caution": "The crystal's structure or ground state is in some doubt; see the notes after the results.", "structure": {"cell": {"a": 8.043, "b": 4.231, "c": 10.628, "beta": 94.02}, "sites": [["Tl", "2e", 0.0702, 0.25, 0.164], ["Tl", "2e", 0.7576, 0.25, 0.5058], ["Pu", "2e", 0.4182, 0.25, 0.8324], ["Se", "2e", 0.1231, 0.25, 0.6869], ["Se", "2e", 0.4479, 0.25, 0.3052], ["Se", "2e", 0.7019, 0.25, 0.0131]], "relaxed_in": "r²SCAN+rVV10", "starting_structure": "a calculated one from the Open Quantum Materials Database"}, "values": {"mean_charges_e": {"Tl": 0.55, "Pu": 1.79, "Se": -0.96}, "charges_of_unlike_sites_e": {"Se1": -0.9, "Se2": -0.98, "Se3": -1.01}, "mean_basin_volumes_Å3": {"Tl": 31.0, "Pu": 20.5, "Se": 32.6}}, "ground_state": {"method": "r²SCAN+rVV10", "program": "our DFT code", "energy_above_hull_meV_per_atom": 23, "magnetic_order": "antiferromagnetic"}, "notes_on_the_results": {"notes": ["The remaining notes are on the crystal's structure and ground state.", "Another structure of this formula, one from Alexandria in space group C2/m, lies 7 meV per atom below the crystal.", "The ground state's moments on plutonium are the spins alone, without the orbital moments that spin–orbit coupling brings. The real moments on plutonium, and their order, may be quite different, or they may vanish.", "In its magnetic order, a distortion strains the crystal by up to 0.4% and shifts atoms by up to 0.01 Å, which is averaged out in the structure that is given.", "The ground state's band edges weren't searched for again with spin–orbit coupling, so its gap with that may be too wide."]}, "run_times": {"this_property": ["Our DFT code, r²SCAN+rVV10 single point with Bader charges (24 atoms, 60 k-points, spin-polarised): 45 min on 16 vCPUs (Intel Xeon)."]}}